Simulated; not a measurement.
{"formula": "Sr2Bi2Ti2OF2", "space_group": "I4/mmm", "property": "Bader charges", "method": {"name": "r²SCAN, with Bader's analysis of the density", "program": "our DFT code", "known_error": "In our tests on over 100 crystals, our DFT code's and VASP's mean charges of an element differed by 0.01 e in the median, and by about 0.3 e at most, in perchlorates, where our DFT code's match a calculation with all the electrons."}, "notes": ["A Bader charge is not an oxidation state: in a salt it's usually smaller, and in an alloy it also counts how the atoms share the space.", "Our own script averages the atoms' charges, and gives any maximum of the density on a bond between two like atoms of a non-metal or metalloid to those atoms.", "Electrons between the atoms, as in an electride, count as an atom's unless the density has a maximum there.", "The values leave out spin–orbit coupling.", "The remaining notes are on the crystal's structure and ground state.", "Without a U, r²SCAN can turn an insulating oxide or halide with moments into a metal.", "r²SCAN can give a metal moments that are too large, or that the real one lacks, and can choose the wrong order."], "caution": "The crystal's structure or ground state is in some doubt; see the notes after the results.", "structure": {"cell": {"a": 4.135, "c": 21.482}, "sites": [["Sr", "4e", 0, 0, 0.1856], ["Bi", "4e", 0, 0, 0.4022], ["Ti", "4c", 0, 0.5, 0], ["O", "2a", 0, 0, 0], ["F", "4d", 0, 0.5, 0.25]], "relaxed_in": "r²SCAN", "starting_structure": "a calculated one from the Materials Project"}, "values": {"mean_charges_e": {"Sr": 1.58, "Bi": -1.39, "Ti": 1.4, "O": -1.41, "F": -0.88}, "mean_basin_volumes_Å3": {"Sr": 18.0, "Bi": 41.4, "Ti": 11.3, "O": 13.3, "F": 14.5}}, "ground_state": {"method": "r²SCAN", "program": "our DFT code", "energy_above_hull_meV_per_atom": 0, "magnetic_order": "antiferromagnetic"}, "notes_on_the_results": {"notes": ["The remaining notes are on the crystal's structure and ground state.", "In its magnetic order, a distortion strains the crystal by up to 0.8% and shifts atoms by up to 0.06 Å, which is averaged out in the structure that is given.", "Spin–orbit coupling takes the ground state's density of states at the Fermi level from 0.06 to 0.00 per eV per atom."]}, "run_times": {"this_property": ["Our DFT code, r²SCAN single point with Bader charges (18 atoms, 288 k-points, spin-polarised): 74 s on 16 vCPUs (AMD EPYC)."]}}